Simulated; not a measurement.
{"formula": "LaIr2Ge4", "space_group": "Pnma", "property": "Mössbauer parameters", "of": {"nucleus": "193Ir"}, "method": {"name": "r²SCAN", "program": "dft", "known_error": "These runs use's own PAW data, which differ from the ground state's."}, "notes": ["Spin–orbit coupling is left out, which can move the gradients at and beside Ir. In our tests it moved some heavy elements' by next to nothing, and Bi's in Bi₂Se₃ by over half."], "caution": "Some of these results are doubtful; see the notes after them.", "values": {"sites": {"Ir1": {"isomer_shift_mm_per_s": -0.04, "quadrupole_splitting_mm_per_s": 1.22, "Vzz_1e21_V_per_m2": 7.3, "asymmetry": 0.71, "Vzz_axis": "towards a neighbouring Ge"}, "Ir2": {"isomer_shift_mm_per_s": 0.13, "quadrupole_splitting_mm_per_s": -1.4, "Vzz_1e21_V_per_m2": -8.39, "asymmetry": 0.73, "Vzz_axis": "along b"}}, "mean_isomer_shift_mm_per_s": 0.04}, "structure": {"cell": {"a": 17.536, "b": 4.286, "c": 6.719}, "sites": [["La", "4c", 0.1416, 0.25, 0.0066], ["Ir", "4c", 0.2095, 0.25, 0.4927], ["Ir", "4c", 0.4682, 0.25, 0.2453], ["Ge", "4c", 0.0658, 0.25, 0.5315], ["Ge", "4c", 0.3048, 0.25, 0.7882], ["Ge", "4c", 0.3189, 0.25, 0.1971], ["Ge", "4c", 0.4689, 0.25, 0.6372]], "relaxed_in": "r²SCAN", "starting_structure": "a calculated one from the Alexandria database"}, "ground_state": {"method": "r²SCAN", "program": "dft", "energy_above_hull_meV_per_atom": 41, "magnetic_order": "none"}, "notes_on_the_results": {"notes": ["The parameters are for atoms at rest. Velocities are for the γ ray of 73 keV. The splitting has the sign of eQVzz, for the ground level's tabulated quadrupole moment Q of +751 mb (Stone, IAEA, INDC(NDS)-0833, 2021). A site's number counts its element's sites in the structure's order.", "At Ir1, a coarser mesh of k-points changes the quadrupole splitting by 0.06 mm/s.", "At Ir2, a coarser mesh of k-points changes the quadrupole splitting by 0.07 mm/s.", "By Löwdin's projections in the DFT code, Ir1's d orbitals hold 8.04 electrons, and dxy + dx²−y² − (dxz + dyz)/2 − dz² is 0.00, with z along the axis of Vzz; Ir2's d orbitals hold 8.05 electrons, and dxy + dx²−y² − (dxz + dyz)/2 − dz² is 0.00, with z along the axis of Vzz. These counts move charge from anions to cations, so they compare only between sites with like neighbours, and to about 0.03 electron. A positive imbalance makes Vzz more positive, but uneven p orbitals, which aren't counted, often outweigh it.", "The isomer shift is against Ir metal, from the density at the nucleus by a straight line that is fitted to the measured shifts of 7 sites. So few sites make the known error itself unsure, and five of them are complex ions, which we calculated in salts of our own choice."]}, "run_times": {"this_property": ["r²SCAN single point with electric field gradients (28 atoms, 192 k-points): 3.1 min on 4 vCPUs (Intel Xeon).", "r²SCAN single point with electric field gradients on a coarser k-mesh as a check (28 atoms, 112 k-points): 2.3 min on 4 vCPUs (Intel Xeon).", "r²SCAN single point (28 atoms, 160 k-points): 78 s on 16 vCPUs (Intel Xeon).", "Together these used 42 vCPU-minutes."]}}